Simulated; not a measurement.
{"formula": "C9H3FMn2O6", "space_group": "C2/c", "property": "magnetic ordering temperature, exchange couplings and magnons", "method": {"name": "r²SCAN+rVV10 fit to collinear orders' energies, with a classical Monte Carlo", "program": "The DFT code and UppASD 6.0.2", "known_error": "On insulators in our tests, it came within a quarter of the measured ordering temperature for 8 of 17, and was mostly too high."}, "notes": ["These values belong to the calculated collinear order, which may well not be the real one, and another order would have others.", "The couplings are from the energies of collinear orders, with the relaxed crystal held. 15 runs were made, in cells of up to 84 atoms. The k-meshes have 10 to 20 points.", "The Curie–Weiss temperature is much rougher than an ordering temperature, and can have the wrong sign where couplings compete.", "A coupling's neighbours are the number of such pairs that an atom of its first site has, on average.", "With the same couplings, quantum spins S would have mean-field and Curie–Weiss temperatures (S + 1)/S times as large as these classical ones.", "For Cr, Mn, Fe and Ni, r²SCAN's couplings are about 1.2 to 2.2 times too strong (judging by Alaei et al., arXiv:2504.15764). Classical spins order too low, which partly hides that in the temperature.", "The remaining notes are on the crystal's structure and ground state.", "Without a U, the gap in r²SCAN+rVV10 of a compound with moments on an open d shell can be several times too narrow.", "r²SCAN+rVV10 can choose the wrong magnetic order, or give one to a crystal that really has none."], "caution": "Some of these results are doubtful; see the notes after them.", "values": {"neel_temperature_K": null, "mean_field_temperature_K": 30, "curie_weiss_temperature_K": -61, "model_keeps_the_order": true, "magnon_bandwidth_meV": 3.7, "fastest_magnon_speed_km_per_s": 1.4, "mean_spins_with_what_they_induce_μB": {"Mn": 5.0}, "chief_couplings": [{"pair": "Mn–Mn", "distance_Å": 3.36, "neighbours": 2, "spins": "opposed", "J_meV": -2.4}, {"pair": "Mn–Mn", "distance_Å": 3.63, "neighbours": 1, "spins": "parallel", "J_meV": -3.01}, {"pair": "Mn–Mn", "distance_Å": 3.89, "neighbours": 1, "spins": "opposed", "J_meV": -2.55}, {"pair": "Mn–Mn", "distance_Å": 3.94, "neighbours": 1, "spins": "opposed", "J_meV": -4.35}, {"pair": "Mn–Mn", "distance_Å": 5.18, "neighbours": 2, "spins": "parallel", "J_meV": -0.53}]}, "structure": {"cell": {"a": 10.499, "b": 19.202, "c": 5.183, "beta": 114.97}, "sites": [["Mn", "8f", 0.154, 0.0556, 0.1281], ["H", "4e", 0, 0.5399, 0.25], ["H", "8f", 0.1546, 0.2665, 0.1829], ["C", "4e", 0, 0.5964, 0.25], ["C", "4e", 0, 0.7408, 0.25], ["C", "4e", 0, 0.8186, 0.25], ["C", "8f", 0.0875, 0.2952, 0.9944], ["C", "8f", 0.0911, 0.3676, 0.9902], ["C", "8f", 0.1927, 0.4084, 0.2344], ["O", "8f", 0.0767, 0.1513, 0.979], ["O", "8f", 0.2199, 0.3916, 0.4837], ["O", "8f", 0.2519, 0.0392, 0.8357], ["F", "4e", 0, 0.0131, 0.25]], "relaxed_in": "r²SCAN+rVV10", "starting_structure": "a measured one from the Crystallography Open Database"}, "ground_state": {"method": "r²SCAN+rVV10", "program": "dft", "energy_above_hull_meV_per_atom": 166, "magnetic_order": "antiferromagnetic"}, "notes_on_the_results": {"notes": ["They are fitted to E = −Σ J e·e over pairs of unit vectors, so a positive J favours parallel spins. There are 8 couplings, out to 8.0 Å, which take in those of longer bonds. Of the couplings, 3 are too small to tell from none, and taken as none. The fit has no separate term for 3 bonds within that reach, the shortest at 6.36 Å, so their couplings are either missing or taken in by others. The fit misses the energies by 0.03 meV per spin, where those energies span 12 meV per spin.", "All of one atom's couplings add up to: Mn +7.64 meV. In such a sum each counts as positive where it favours this order. In the model, parallel spins lie 12 meV per spin above this order, with the structure held.", "In the model this order is stable against every small turn, so no spiral, canting or other order lies lower.", "In a classical Monte Carlo (UppASD) it orders at 1.4 K, against 30 K in mean field. Its couplings of over a twentieth of the strongest join the spins only into chains. The Monte Carlo's figure then rests on what little holds the order together, and on the shape of the sample that was simulated, so it isn't given as a value. Whether and where the real crystal orders would also depend on quantum fluctuations and on the anisotropy, which is left out.", "The magnons are from linear spin-wave theory without anisotropy. The long waves' speed in the slowest direction couldn't be settled."]}, "run_times": {"this_property": ["r²SCAN+rVV10 single point, 15 runs (spin-polarised): from 11 s (42 atoms, 20 k-points) to 36 s (84 atoms, 18 k-points) on 16 vCPUs (AMD EPYC), summing to 5.2 min.", "UppASD, classical Heisenberg Monte Carlo temperature scan with the model's ground state and spin waves (4 spins and 14 couplings per cell, supercells of some thousands of spins): 18 s on 16 vCPUs (AMD EPYC).", "Together these used 87 vCPU-minutes."]}}